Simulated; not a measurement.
{"material": "amorphous SiO₂/largely crystalline HfO₂ with an oxide layer of 75% Al and 25% W", "family": "dipole layers between amorphous silica and largely crystalline hafnia", "design": {"dopant": "W", "codopant": "Al", "share": 75}, "added_cations_1e14_per_cm2": {"Al": 5.44, "W": 1.81}, "method": "Learned potentials made this structure. NEP89 quenched the two films, and PET-MAD relaxed them, and then, with every mass set to 25 u, melted the middle of the stack at 5000 K, held it at 3200 K for 4.5 ps, cooled it to 1400 K in 9 ps and then to 100 K, and relaxed it. r²SCAN at 500 eV (PAW, Γ point, dipole correction) then relaxed it for up to 12 steps, towards 0.12 eV/Å. Atoms tagged 0 stayed where the potentials put them, and those tagged 2 moved as one body. The undoped stacks' and crystalline oxides' values were calculated beforehand in the DFT code, with the same PAW files. A threshold shift is the vacuum step of a blank, which is the same stack with a layer of HfO₂, less this stack's.", "check_against_measurements": "This method missed its check: for six elements, differences between mean shifts were 0.32 V off, where 0.25 was allowed and predicting no change gives 0.44. That supports a large change's direction, and not its size. The other quantities are unchecked. Measured with Al alone, in other stacks: +40 mV for each 10¹⁴/cm² (Suarez-Segovia et al., IEEE Electron Device Letters), and +0.12 V for 0.56 nm of its oxide (Zheng et al., IEEE Transactions on Electron Devices, 2022). No measured shift was compared for W.", "limits": "There is no silicon channel, gate metal or fixed charge, and the layer was put at the interface by hand. The potentials have no explicit long-range electrostatics. PET-MAD's energies favour large dipoles more than r²SCAN's do, so it probably exaggerates differences between layers. The slab's free faces can set its gap. The melt's height is fixed by an assumed volume for each oxide, which the added thickness mostly repeats.", "note": "This is one small glass. Its step scatters from glass to glass by 0.6 to 1.2 V, depending on the layer, so only the mean of many is a prediction. A state's shares are as the DFT code divides it among the atoms, and another division would give other shares.", "zero_of_the_shifts": "The blank only adds HfO₂ to HfO₂, which should shift nothing, yet its vacuum step lies 0.26 ± 0.05 V from that of the stack with no layer, for an unknown cause. So the zero of these shifts is unsure by about that much, and those from the blank were mostly more negative than the measured ones.", "threshold_shift_of_all_cells_V": {"mean": 0.065, "standard_error": 0.077, "cells": 125, "mean_from_the_stack_with_no_layer": 0.329}, "r2SCAN": {"vacuum_step_hafnia_less_silica_eV": -0.916, "slab_gap_eV": 3.359, "highest_filled_state_shares": {"O": 0.96, "Si": 0.0, "Hf": 0.04, "Al": 0.0, "W": 0.0}, "lowest_empty_state_shares": {"O": 0.39, "Si": 0.02, "Hf": 0.03, "Al": 0.0, "W": 0.56}, "threshold_shift_V": -0.35, "largest_force_left_eV_per_angstrom": 0.066, "dopants": {"Al": {"effective_coordination_number": 4.09, "oxygen_bond_angstrom": 1.797, "share_of_its_oxygens_on_Si": 0.39, "share_of_its_oxygens_on_Hf": 0.39}, "W": {"effective_coordination_number": 4.65, "oxygen_bond_angstrom": 1.845, "share_of_its_oxygens_on_Si": 0.3, "share_of_its_oxygens_on_Hf": 0.5}}, "Si_O_Si_bridges": 43, "oxygens_on_one_Si": 10, "O_O_bonds": 0}, "structure_from_the_learned_potentials": {"cell_angstrom": [10.5, 10.5, 29.0], "elements": "O O Si O O O O O O Si Si O Si Si Si O O O Si O O O Si O O O Si Si O O Si O O O Si O Si O O Si O O O O O Si O Si O Si Si O O Si Si Si O O O O O Si O O O O Si Si O O O O Hf O O Hf Hf O O Hf O O O Hf O O O O O O O O O Hf O O O Hf Hf O O Hf O Hf O O Hf O Hf O Hf O O O Hf O Hf Hf O O O O O Hf Hf O Hf Hf Hf Hf O O O O O O Hf O O O O Hf O O O O O Al Al O Al O W O O Al O Al O O O O Al O O O W", "tags": "01111011100000101111101111100001011011100010001001100011011011101101010121122121111122211211222211222111122221212111122222112112111111221122222211111111111111111111111", "positions_angstrom": [[4.499, 5.243, 8.021], [1.808, 2.98, 9.892], [7.342, 6.892, 10.733], [6.968, 7.558, 12.178], [3.521, 0.502, 12.108], [5.368, 9.921, 7.851], [5.81, 3.976, 17.229], [0.559, 1.186, 11.023], [0.197, 8.201, 9.823], [0.792, 3.009, 8.672], [7.914, 2.068, 6.398], [8.447, 5.785, 8.531], [2.76, 0.124, 5.657], [0.438, 2.083, 5.887], [9.309, 9.046, 10.129], [2.792, 8.955, 5.244], [0.882, 5.066, 14.057], [9.271, 0.047, 9.478], [0.579, 8.314, 11.436], [7.982, 8.181, 9.907], [9.738, 9.234, 11.73], [0.823, 3.657, 5.502], [3.437, 9.59, 11.264], [6.095, 1.051, 9.872], [8.316, 1.75, 11.223], [6.099, 2.321, 12.26], [3.674, 4.41, 11.859], [3.788, 9.513, 8.045], [1.086, 4.467, 7.953], [6.609, 2.054, 5.392], [2.963, 7.455, 6.075], [5.976, 6.472, 9.936], [4.731, 3.863, 5.767], [8.25, 5.596, 11.078], [5.382, 5.04, 9.403], [4.02, 1.155, 5.239], [1.598, 6.234, 13.156], [3.685, 10.15, 14.611], [4.66, 8.697, 11.82], [8.201, 5.135, 7.074], [9.337, 1.757, 5.644], [6.716, 5.608, 6.505], [0.503, 3.168, 12.536], [8.079, 3.522, 7.102], [2.84, 0.066, 7.276], [6.01, 0.874, 8.267], [6.605, 3.97, 9.415], [5.057, 2.26, 5.925], [9.622, 5.495, 6.304], [1.48, 2.506, 11.427], [6.779, 1.212, 11.328], [3.342, 8.028, 7.552], [1.396, 0.926, 5.197], [5.08, 5.308, 6.492], [3.378, 0.92, 13.695], [5.591, 3.136, 13.551], [7.493, 1.018, 7.588], [2.928, 2.961, 12.062], [2.325, 7.2, 14.186], [1.676, 6.366, 6.091], [4.24, 4.508, 10.394], [6.106, 8.866, 12.521], [9.746, 2.881, 9.455], [4.261, 6.503, 5.694], [3.504, 9.724, 9.656], [6.625, 3.605, 14.653], [0.707, 5.04, 6.441], [9.595, 1.392, 10.329], [0.707, 1.94, 7.469], [2.611, 5.58, 12.091], [5.08, 1.998, 7.538], [6.764, 10.272, 12.053], [9.065, 4.74, 22.264], [8.282, 4.067, 17.039], [5.757, 9.573, 20.069], [3.814, 2.153, 23.37], [7.314, 2.154, 23.372], [10.36, 2.855, 15.481], [5.562, 6.102, 23.744], [1.945, 0.465, 18.512], [0.226, 4.042, 17.994], [5.226, 7.321, 18.777], [8.303, 8.752, 15.415], [9.314, 2.31, 17.293], [0.31, 8.876, 21.988], [9.066, 3.297, 23.794], [3.813, 8.875, 21.985], [3.039, 7.031, 16.927], [5.637, 6.224, 15.766], [3.817, 6.154, 21.786], [8.96, 3.867, 20.033], [2.021, 9.624, 20.216], [7.308, 8.874, 21.986], [9.058, 9.988, 22.271], [7.311, 6.155, 21.786], [9.059, 0.854, 23.744], [2.365, 7.216, 19.467], [0.425, 8.2, 19.8], [5.561, 9.992, 22.274], [7.318, 3.625, 21.978], [2.062, 3.295, 23.787], [0.35, 3.16, 19.828], [0.691, 6.202, 16.557], [4.167, 2.665, 16.65], [0.05, 6.38, 19.051], [0.314, 6.156, 21.784], [5.566, 4.742, 22.263], [5.562, 0.857, 23.75], [0.31, 7.399, 23.374], [9.033, 8.74, 20.247], [3.812, 7.4, 23.374], [3.275, 4.17, 17.964], [9.057, 8.543, 23.798], [4.739, 2.052, 18.661], [1.856, 5.678, 18.228], [5.5, 4.318, 20.135], [7.39, 8.088, 19.29], [0.312, 2.152, 23.368], [2.061, 6.1, 23.74], [3.816, 3.624, 21.976], [2.062, 0.853, 23.741], [0.309, 0.905, 21.785], [5.642, 8.57, 16.503], [7.083, 4.016, 18.938], [7.308, 7.399, 23.375], [7.513, 9.666, 18.087], [9.342, 5.803, 17.409], [2.061, 9.987, 22.269], [6.014, 0.452, 18.362], [3.895, 8.534, 19.74], [0.454, 6.96, 12.285], [1.961, 4.532, 20.131], [2.176, 1.993, 19.831], [10.464, 1.525, 18.695], [3.819, 0.905, 21.787], [2.061, 8.542, 23.797], [3.716, 3.345, 19.758], [7.518, 1.964, 18.374], [7.309, 0.905, 21.788], [0.314, 3.625, 21.974], [5.559, 8.546, 23.803], [2.065, 4.739, 22.263], [9.062, 6.102, 23.742], [5.564, 3.299, 23.789], [9.365, 0.524, 16.38], [3.793, 9.939, 18.365], [0.541, 8.763, 15.688], [6.799, 4.806, 15.942], [1.731, 7.396, 15.772], [9.025, 7.85, 17.719], [8.236, 4.517, 9.725], [7.662, 6.012, 18.745], [9.557, 9.236, 16.585], [8.04, 6.198, 15.772], [2.62, 1.488, 16.983], [4.79, 7.11, 17.045], [4.806, 4.442, 13.004], [5.173, 9.87, 15.437], [2.03, 8.934, 11.682], [6.069, 8.854, 14.154], [4.482, 2.082, 14.257], [0.491, 9.446, 18.165], [6.868, 7.594, 15.397], [2.644, 3.622, 15.35], [5.481, 0.83, 16.433], [1.885, 1.517, 13.966], [1.172, 3.256, 14.389]]}, "structure_after_r2SCAN": {"cell_angstrom": [10.5, 10.5, 29.0], "elements": "O O Si O O O O O O Si Si O Si Si Si O O O Si O O O Si O O O Si Si O O Si O O O Si O Si O O Si O O O O O Si O Si O Si Si O O Si Si Si O O O O O Si O O O O Si Si O O O O Hf O O Hf Hf O O Hf O O O Hf O O O O O O O O O Hf O O O Hf Hf O O Hf O Hf O O Hf O Hf O Hf O O O Hf O Hf Hf O O O O O Hf Hf O Hf Hf Hf Hf O O O O O O Hf O O O O Hf O O O O O Al Al O Al O W O O Al O Al O O O O Al O O O W", "tags": "01111011100000101111101111100001011011100010001001100011011011101101010121122121111122211211222211222111122221212111122222112112111111221122222211111111111111111111111", "positions_angstrom": [[4.499, 5.243, 8.021], [1.788, 2.95, 9.899], [7.252, 6.872, 10.802], [6.87, 7.482, 12.262], [3.315, 0.342, 12.119], [5.368, 9.921, 7.851], [5.5, 3.792, 17.301], [0.544, 1.1, 10.981], [0.066, 8.048, 9.725], [0.792, 3.009, 8.672], [7.914, 2.068, 6.398], [8.447, 5.785, 8.531], [2.76, 0.124, 5.657], [0.438, 2.083, 5.887], [9.248, 8.964, 10.111], [2.792, 8.955, 5.244], [0.718, 4.931, 14.058], [9.248, -0.037, 9.461], [0.515, 8.096, 11.323], [7.864, 8.168, 9.971], [9.746, 9.088, 11.692], [0.823, 3.657, 5.502], [3.343, 9.464, 11.232], [6.091, 1.005, 9.878], [8.305, 1.611, 11.23], [6.065, 2.175, 12.305], [3.622, 4.317, 11.912], [3.788, 9.513, 8.045], [1.086, 4.467, 7.953], [6.609, 2.054, 5.392], [2.963, 7.455, 6.075], [5.903, 6.443, 9.985], [4.731, 3.863, 5.767], [8.18, 5.584, 11.098], [5.311, 5.018, 9.439], [4.02, 1.155, 5.239], [1.436, 6.112, 13.175], [3.438, 9.996, 14.652], [4.588, 8.614, 11.794], [8.201, 5.135, 7.074], [9.337, 1.757, 5.644], [6.716, 5.608, 6.505], [0.422, 3.085, 12.496], [8.079, 3.522, 7.102], [2.84, 0.066, 7.276], [6.01, 0.874, 8.267], [6.55, 3.963, 9.422], [5.057, 2.26, 5.925], [9.622, 5.495, 6.304], [1.431, 2.43, 11.416], [6.76, 1.098, 11.355], [3.342, 8.028, 7.552], [1.396, 0.926, 5.197], [5.08, 5.308, 6.492], [3.18, 0.751, 13.706], [5.465, 2.927, 13.597], [7.493, 1.018, 7.588], [2.87, 2.866, 12.065], [1.934, 7.181, 14.234], [1.676, 6.366, 6.091], [4.164, 4.496, 10.434], [5.985, 8.784, 12.578], [9.74, 2.817, 9.45], [4.261, 6.503, 5.694], [3.475, 9.704, 9.642], [6.44, 3.364, 14.76], [0.707, 5.04, 6.441], [9.577, 1.318, 10.298], [0.707, 1.94, 7.469], [2.609, 5.495, 12.267], [5.08, 1.998, 7.538], [6.691, 10.162, 12.09], [8.716, 4.657, 22.32], [7.973, 3.896, 17.083], [5.409, 9.502, 20.039], [3.465, 2.07, 23.426], [6.965, 2.071, 23.428], [10.164, 2.722, 15.471], [5.214, 6.019, 23.801], [1.539, 0.265, 18.573], [-0.084, 3.846, 18.053], [4.904, 7.17, 18.816], [7.989, 8.602, 15.477], [9.089, 2.207, 17.288], [-0.039, 8.793, 22.044], [8.718, 3.215, 23.85], [3.464, 8.792, 22.041], [2.72, 6.822, 16.96], [5.338, 6.04, 15.825], [3.469, 6.071, 21.842], [8.641, 3.739, 20.113], [1.67, 9.469, 20.292], [6.959, 8.791, 22.043], [8.709, 9.905, 22.327], [6.963, 6.073, 21.842], [8.71, 0.771, 23.8], [2.037, 7.043, 19.526], [0.101, 7.975, 19.933], [5.212, 9.909, 22.33], [6.969, 3.542, 22.034], [1.714, 3.212, 23.844], [0.014, 2.986, 19.914], [0.385, 5.974, 16.586], [3.854, 2.474, 16.762], [-0.264, 6.204, 19.065], [-0.035, 6.073, 21.841], [5.217, 4.659, 22.319], [5.214, 0.774, 23.807], [-0.038, 7.316, 23.43], [8.658, 8.366, 20.331], [3.463, 7.317, 23.43], [2.961, 3.955, 18.056], [8.709, 8.461, 23.855], [4.446, 1.824, 18.777], [1.549, 5.493, 18.283], [5.158, 4.143, 20.199], [7.097, 7.852, 19.235], [-0.037, 2.069, 23.424], [1.713, 6.017, 23.797], [3.467, 3.541, 22.032], [1.713, 0.77, 23.797], [-0.039, 0.822, 21.841], [5.387, 8.384, 16.557], [6.76, 3.843, 19.031], [6.96, 7.316, 23.431], [7.385, 9.573, 18.11], [9.039, 5.62, 17.428], [1.713, 9.904, 22.325], [5.871, 0.362, 18.433], [3.548, 8.402, 19.758], [0.374, 6.713, 12.119], [1.628, 4.36, 20.193], [1.826, 1.799, 19.882], [10.101, 1.373, 18.76], [3.471, 0.822, 21.843], [1.713, 8.46, 23.853], [3.384, 3.127, 19.855], [7.271, 1.839, 18.452], [6.96, 0.822, 21.844], [-0.035, 3.542, 22.03], [5.21, 8.464, 23.859], [1.717, 4.656, 22.319], [8.713, 6.019, 23.799], [5.216, 3.217, 23.845], [9.074, 0.411, 16.405], [3.251, 9.618, 18.295], [0.177, 8.587, 15.901], [6.504, 4.613, 16.012], [1.374, 7.24, 15.849], [8.594, 7.611, 17.739], [8.161, 4.544, 9.728], [7.324, 5.8, 18.79], [9.152, 9.123, 16.72], [7.736, 6.008, 15.786], [2.284, 1.344, 17.088], [4.473, 6.939, 17.087], [4.77, 4.274, 13.032], [4.904, 9.705, 15.515], [1.987, 8.668, 11.539], [5.818, 8.743, 14.198], [4.318, 1.877, 14.221], [0.006, 9.27, 18.343], [6.584, 7.405, 15.439], [2.466, 3.451, 15.358], [5.2, 0.647, 16.533], [1.699, 1.39, 13.938], [0.996, 3.123, 14.387]]}, "run_times": ["melt and quench of 2 cells with the learned potential PET-MAD, 64 runs (167 atoms): 2,477 to 5,431 s each on 4 vCPUs (AMD EPYC, Intel Xeon).", "r²SCAN relaxation, 128 runs (167 atoms): 90 to 1,024 s each on 16 vCPUs (AMD EPYC, Intel Xeon).", "HSE06 single point, 4 runs (167 atoms): 403 to 511 s each on 16 vCPUs (AMD EPYC)."]}